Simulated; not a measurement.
{"formula": "FeThBr6", "space_group": "C2/c", "property": "magnetic ground state among collinear orders", "method": {"name": "r²SCAN+U+rVV10 (U = 2.5 eV on Fe)", "program": "dft", "known_error": "On oxides and halides with a U in our tests, it told rightly whether a magnet has a net moment or is an antiferromagnet in 158 of 184, missed measured ordered moments by 0.3 μB on average, and gave an order to 10 of 11 that really have none. Its competing phases and elements may have used any of our builds. Put on one zero, their energies agreed within 0.13 meV per atom in nine of ten, but about one magnetic run in fifty ended in another state."}, "notes": ["The moments are spins alone, and a site's is that within a sphere whose radius is about 0.4 of its atom's shortest bond.", "A label such as Br2 counts that element's sites, in the structure's order.", "The values with spin–orbit coupling rest on a further run, with no atom moved and the spins started along c. All the others leave it out.", "The crystal's structure is within 0.1 Å of space group P-31c.", "In our tests on five chlorides and bromides, the gap in r²SCAN with a U was up to 1.5 eV too narrow.", "With a U, an order of the d orbitals can distort a crystal far more than it really does."], "caution": "Some of these results are doubtful; see the notes after them.", "values": {"magnetic_order": "antiferromagnetic", "kind_of_order_is_decided_in_this_method": true, "net_moment_μB_per_formula_unit": 0.0, "site_moments_μB": {"Fe": [3.65, -3.65], "Br2": [0.03, -0.03]}, "with_spin_orbit": {"sizes_of_spin_moments_μB": {"Fe": 3.65}}, "without_it_on_the_same_k_points": {"sizes_of_spin_moments_μB": {"Fe": 3.65}}, "list_of_orders": [{"order": "the ground state's order (spins opposed in all of the Fe–Fe pairs at 6.38 Å and none at 6.85 Å)", "energy_meV_per_magnetic_atom": -0.6}, {"order": "spins opposed in none of the Fe–Fe pairs at 6.38 Å and half at 6.85 Å", "energy_meV_per_magnetic_atom": -0.6}, {"order": "spins opposed in half of the Fe–Fe pairs at 6.38 Å and half at 6.85 Å", "energy_meV_per_magnetic_atom": -0.5}, {"order": "spins opposed in all of the Fe–Fe pairs at 6.38 Å and half at 6.85 Å", "energy_meV_per_magnetic_atom": -0.5}, {"order": "parallel spins", "energy_meV_per_magnetic_atom": 0}]}, "structure": {"cell": {"a": 6.874, "b": 11.857, "c": 12.766, "beta": 90.17}, "sites": [["Fe", "4e", 0, 0.0011, 0.25], ["Th", "4e", 0, 0.6636, 0.25], ["Br", "8f", 0.1527, 0.1574, 0.1276], ["Br", "8f", 0.1548, 0.156, 0.6284], ["Br", "8f", 0.1863, 0.4999, 0.6239]], "relaxed_in": "r²SCAN+U+rVV10 (U = 2.5 eV on Fe)", "starting_structure": "a guess, made by putting other elements into a structure that a learned potential had relaxed, and scaling its cell"}, "ground_state": {"method": "r²SCAN+U+rVV10", "program": "dft", "energy_above_hull_meV_per_atom": 51}, "notes_on_the_results": {"notes": ["By their coarse meshes of k-points, the list's energies can be several meV off.", "The lowest orders that were compared lie within 1 meV per magnetic atom of each other, so in this method the crystal would order only below about 10 K, if at all, unless other pairs of spins couple more strongly.", "The crystal's relaxation began in space group P-31c with 16 atoms in the primitive cell, and didn't keep that symmetry.", "Spins are opposed in all of the Fe–Fe pairs at 6.38 Å and in none at 6.85 Å. The spins form alternating (001) layers, 6.4 Å apart. With its spins parallel, the net moment is 4.00 μB per formula unit, which counts the spin outside the spheres too.", "This is the lowest state found from 15 collinear starts. The list's distances and energies, per Fe, are from rougher runs with fewer k-points, on the structure relaxed from parallel spins. With the full k-points, and relaxed only where that promised a gain, this state lies 0.6 meV per Fe below parallel spins. Relaxing this order promised next to no gain, so its structure is the one to which the parallel start relaxed. The list leaves out further states, from −0.4 up.", "The electrons with a U may settle in several states, and this is the lowest that a search found in this cell. The orbitals with a U have less symmetry than the starting structure, and the atoms were free to follow. A run that starts from free atoms' orbitals, with high parallel spins, ends instead in another insulating state. That lies 4 meV per atom above the lowest state that a search of the orbitals finds, with both on a starting guess that a learned potential had relaxed and DFT hadn't."]}}